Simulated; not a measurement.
{"layers_of": "OH", "formula": "HO", "series": "Only the coverage changes.", "face": "D0₂₃-ZrAl₃(110)", "about": "Part of a network of reactions for the thermal atomic layer deposition of ZrAl3 on itself. The slab was cut from the crystal at rev-vdW-DF2's lattice (a = 4.007, c = 17.296 Å), and is 8.6 Å thick, with its lowest 57% of atoms held and Al outermost. In rev-vdW-DF2 it had the lowest surface energy of 26 endings of 5 low-index faces that aren't polar, each in its smallest cell, at chemical potentials midway between those of the film's equilibria with its two neighbouring solids. In rev-vdW-DF2's tests of this slab with Cl, CO and an adatom, a finer k-mesh than the energies' moved an energy of adsorption by up to 0.03 eV (1.9%), a wider cell (where the site was the same) by 0.01 eV (0.7%), and more held layers by 0.05 eV (3.6%), where the percentages are of those energies' mean size. The film is taken to be this form of the crystal, though it may grow in another, or be amorphous.", "method": "Plane-wave PAW DFT in our DFT code. rev-vdW-DF2 made the structures and vibrations, from starts that learned potentials proposed, and r²SCAN+rVV10, optB88-vdW and RPBE are single points on those structures. optB88-vdW is close kin to rev-vdW-DF2, so their agreement shows little. RPBE has no dispersion, so it binds large fragments too weakly, to the slab and to each other. A star marks what is adsorbed. Energies are electronic, with no zero-point energy unless they say so. PET-MAD ran with D3 dispersion. The slab is Al66Zr18, with its lowest 48 atoms held, in a cell of 1.47 nm² by 25 Å, with a dipole correction. Its k-mesh is 2×2 shifted for structures and 3×3 shifted for energies, which are extrapolated from a Gaussian smearing of 0.2 eV. Each energy had a search for lower electronic states. rev-vdW-DF2's also tested for a magnet, and the other methods have spin only where it found one. Each layer is the lowest that was found with every copy whole and touching the slab, and with no atom of the slab over about 1.8 Å from its site. It has to repeat with the cell, so an order that doesn't fit is missed. Copies may not come within bonding distance, of about 1.25 single bonds, except by metal, Si or B atoms, or as bare P. Nothing here tests a layer against breaking up, or against a compound of the film.", "known_errors": ["Against 9 binding energies of H, O and small molecules on Ru, Rh and Ir, derived from measurements, the mean absolute error was 0.33 eV (29% of the mean size) in rev-vdW-DF2, 0.49 (43%) in r²SCAN+rVV10, 0.33 (29%) in optB88-vdW and 0.29 (25%) in RPBE. In rev-vdW-DF2, all of them were too strong. RPBE's error is mostly that of NH₃ and two alkanes, which it binds too weakly or not at all. In rev-vdW-DF2, 7 differences between them of over 0.2 eV (0.61 on average) were 25% off, and 100% had the right sign. So rev-vdW-DF2 missed our pass mark (0.2 eV and 25%, with differences under 50% off and 85% right in sign). Trends between faces are barely tested. No measured case had a halogen, a precursor or a large ligand, or was on Mo or a compound.", "Against the 7 densest layers seen in vacuum on Ru and Rh, the mean absolute error was 0.10 of a layer (17% of the mean size) in rev-vdW-DF2, 0.14 (23%) in r²SCAN+rVV10, 0.10 (17%) in optB88-vdW and 0.08 (14%) in RPBE. Ours end where one more molecule binds by under 30 kT, partly at assumed temperatures, and Cl's and Br's were 56% and 31% too dense in rev-vdW-DF2, though slow sticking may limit the measured ones. Against 2 measured falls of binding with coverage on Ru, the mean absolute error was 0.18 eV (41% of the mean size) in rev-vdW-DF2, 0.15 (34%) in r²SCAN+rVV10, 0.18 (40%) in optB88-vdW and 0.07 (16%) in RPBE. So rev-vdW-DF2 met our pass mark (20% in the layers, and 0.2 eV and 50% in the falls). No measured case was of a large ligand, or on Mo or a compound.", "For 42 random fragments and faces, a search twice as long from another seed differed by 0.010 eV a copy on average over 216 counts (4% of their mean change with coverage), and 0.24 at worst, where no atom of the slab had moved by over 0.8 Å. Where one had, it was 0.037 eV a copy on average over 69 counts (11% of their mean change with coverage), and 0.23 at worst.", "In 54 random cases with no spin in the narrower cells, VASP's r²SCAN+rVV10 gave the changes in a copy's mean energy with coverage within 0.011 eV of this program's on average (2.4% of their mean size), and 0.05 eV at worst."], "search": "At each count the learned potential PET-MAD began 64 to 128 relaxations, of ordered and random arrangements and of changes to the lowest. Another learned potential also ranked the lowest, with short anneals. DFT relaxed up to 7 of each count, and a lower one may exist.", "reaction": "H2O(g) → OH* + 0.5 H2(g)", "how_to_read": "A further copy's energy is the mean for those added since the row before. Structures have z from the clean slab's highest atom. Distances between copies leave out H. Only the last listed copy vibrates, with everything else still, and it needn't be a typical one.", "clean_face_in_rev-vdW-DF2": {"sides_Å": [[12.13, 0.0], [-0.21, 12.12]], "repeats_of_its_smallest_cell": 3, "work_function_eV": 4.21, "highest_atoms_Å": "Zr 9.42 6.63 -1.50; Zr 5.44 2.59 -1.50; Zr 1.26 10.68 -1.50; Zr 10.65 1.44 -1.50; Zr 6.47 9.53 -1.50; Zr 2.50 5.49 -1.50; Al 0.51 3.47 -1.13; Al 8.45 11.56 -1.13; Al 4.48 7.51 -1.12; Al 7.44 4.61 -1.13; Al 3.46 0.57 -1.13; Al 11.41 8.65 -1.13; Al 4.97 5.06 0.00; Al 1.00 1.02 0.00; Al 8.94 9.10 0.00; Al 6.94 7.06 0.00; Al 2.97 3.02 0.00; Al 10.91 11.10 0.00; Al 12.02 6.06 -0.31; Al 8.05 2.02 -0.31; Al 3.87 10.10 -0.31; Al 10.03 4.04 -0.31; Al 5.85 12.12 -0.31; Al 1.88 8.08 -0.31"}, "layers": [{"copies": 1, "per_nm²": 0.7, "each_further_copy_eV": {"rev-vdW-DF2": -1.68, "r²SCAN+rVV10": -1.8, "optB88-vdW": -1.75, "RPBE": -1.32, "range": "0.48 eV, 29% of their mean size (0.12 eV without RPBE)", "signs": "agree"}, "in_rev-vdW-DF2": {"copies_by_their_bonds": {"O to 2 Al": 1}, "bonds_to_the_slab_Å": {"O–Al": "1.92"}, "mean_bader_charge_e": -0.94, "work_function_eV": 4.01, "largest_move_of_a_slab_atom_Å": 0.17, "the_last_copy's_wavenumbers_cm-1": "148 333 381 479 856 3610", "structure_Å": "O 14.16 1.97 1.23; H 14.71 1.43 1.82"}}, {"copies": 3, "per_nm²": 2.0, "each_further_copy_eV": {"rev-vdW-DF2": -1.67, "r²SCAN+rVV10": -1.78, "optB88-vdW": -1.74, "RPBE": -1.33, "range": "0.45 eV, 28% of their mean size (0.11 eV without RPBE)", "signs": "agree"}, "mean_of_all_copies_eV": {"rev-vdW-DF2": -1.67, "r²SCAN+rVV10": -1.79, "optB88-vdW": -1.74, "RPBE": -1.32}, "in_rev-vdW-DF2": {"copies_by_their_bonds": {"O to 2 Al": 3}, "bonds_to_the_slab_Å": {"O–Al": "1.92"}, "to_the_nearest_other_copy_Å": "5.67", "mean_bader_charge_e": -0.95, "work_function_eV": 3.67, "largest_move_of_a_slab_atom_Å": 0.16, "the_last_copy's_wavenumbers_cm-1": "149 326 383 495 845 3608", "structure_Å": "O 9.98 10.06 1.27; H 10.55 9.50 1.84; O 6.01 6.01 1.27; H 6.58 5.46 1.84; O 2.04 1.97 1.27; H 2.60 1.42 1.84"}}, {"copies": 6, "per_nm²": 4.1, "each_further_copy_eV": {"rev-vdW-DF2": -1.37, "r²SCAN+rVV10": -1.46, "optB88-vdW": -1.46, "RPBE": -0.93, "range": "0.53 eV, 41% of their mean size (0.09 eV without RPBE)", "signs": "agree"}, "mean_of_all_copies_eV": {"rev-vdW-DF2": -1.52, "r²SCAN+rVV10": -1.63, "optB88-vdW": -1.6, "RPBE": -1.13}, "in_rev-vdW-DF2": {"copies_by_their_bonds": {"O to 2 Al": 4, "O to 2 Al and 1 Zr": 2}, "bonds_to_the_slab_Å": {"O–Al": "1.89 to 1.93", "O–Zr": "2.63 to 2.64"}, "to_the_nearest_other_copy_Å": "3.01 to 4.64", "mean_bader_charge_e": -0.97, "work_function_eV": 3.3, "largest_move_of_a_slab_atom_Å": 0.25, "the_last_copy_is_bonded": "O to 2 Al and 1 Zr", "the_last_copy's_wavenumbers_cm-1": "168 316 410 444 781 3365", "structure_Å": "O 1.94 2.07 1.30; H 1.46 2.54 2.01; O 5.94 6.15 1.27; H 5.43 6.70 1.90; O 9.21 2.87 0.95; H 9.88 2.21 1.26; O 9.93 10.07 1.28; H 10.50 9.51 1.83; O 0.42 11.50 0.89; H 1.08 10.87 1.28; O 4.61 3.43 0.88; H 5.24 2.80 1.33"}}, {"copies": 12, "per_nm²": 8.2, "mean_of_all_copies_eV": {"rev-vdW-DF2": -1.48, "r²SCAN+rVV10": -1.57, "optB88-vdW": -1.58, "RPBE": -1.05}, "in_rev-vdW-DF2": {"copies_by_their_bonds": {"O to 2 Al": 6, "O to 2 Al and 1 Zr": 4, "O to 1 Al": 2}, "bonds_to_the_slab_Å": {"O–Al": "1.83 to 1.95", "O–Zr": "2.60 to 2.69"}, "to_the_nearest_other_copy_Å": "2.61 to 3.01", "mean_bader_charge_e": -0.95, "work_function_eV": 2.97, "largest_move_of_a_slab_atom_Å": 1.16, "the_last_copy_is_bonded": "O to 2 Al", "the_last_copy's_wavenumbers_cm-1": "136 358 390 480 815 3589", "structure_Å": "O 8.53 7.55 0.83; H 9.25 7.27 1.47; O 3.15 8.85 1.30; H 3.93 8.29 1.48; O 1.23 6.68 0.60; H 1.83 6.00 1.00; O 5.22 10.86 0.72; H 5.86 10.13 0.95; O 10.88 7.43 1.94; H 11.08 7.10 2.83; O 11.15 4.72 1.25; H 11.86 4.09 1.51; O 9.98 10.01 1.22; H 10.51 9.27 1.63; O 2.01 1.95 1.21; H 2.53 1.21 1.65; O 2.73 11.58 2.02; H 3.01 11.32 2.91; O 0.38 11.58 0.86; H 1.06 11.31 1.54; O 4.60 3.46 0.92; H 5.28 2.81 1.22; O 5.91 6.14 1.30; H 6.48 5.60 1.87"}}, {"copies": 15, "per_nm²": 10.2, "mean_of_all_copies_eV": {"rev-vdW-DF2": -1.5, "r²SCAN+rVV10": -1.58, "optB88-vdW": -1.61, "RPBE": -1.08}, "in_rev-vdW-DF2": {"copies_by_their_bonds": {"O to 2 Al": 9, "O to 2 Al and 1 Zr": 3, "O to 1 Al": 3}, "bonds_to_the_slab_Å": {"O–Al": "1.80 to 2.00", "O–Zr": "2.53 to 2.68"}, "to_the_nearest_other_copy_Å": "2.65 to 2.95", "mean_bader_charge_e": -0.93, "work_function_eV": 2.61, "largest_move_of_a_slab_atom_Å": 1.41, "the_last_copy_is_bonded": "O to 2 Al", "the_last_copy's_wavenumbers_cm-1": "189 392 402 498 793 3638", "structure_Å": "O 5.36 10.62 0.64; H 5.87 10.06 1.26; O 0.90 7.08 1.14; H 1.37 6.28 1.51; O 0.36 11.55 0.80; H 0.81 11.02 1.48; O 6.04 5.89 1.21; H 6.55 5.12 1.62; O 1.64 4.50 2.06; H 1.89 4.30 2.98; O 7.51 8.41 1.53; H 7.42 8.16 2.48; O 2.03 1.91 1.13; H 2.71 1.29 0.75; O 9.73 10.29 1.22; H 8.98 10.88 1.43; O 4.38 3.54 0.99; H 4.96 3.24 1.73; O 7.33 0.74 1.42; H 6.89 0.81 2.29; O 11.13 4.95 1.37; H 11.99 4.57 1.70; O 7.04 3.49 2.06; H 7.59 3.49 2.86; O 11.43 1.79 2.09; H 11.79 2.32 2.82; O 9.44 2.69 0.59; H 10.06 2.32 1.31; O 10.38 7.74 2.00; H 10.90 8.28 2.62"}}, {"copies": 18, "per_nm²": 12.2, "mean_of_all_copies_eV": {"rev-vdW-DF2": -1.48, "r²SCAN+rVV10": -1.57, "optB88-vdW": -1.6, "RPBE": -1.05}, "in_rev-vdW-DF2": {"copies_by_their_bonds": {"O to 2 Al": 10, "O to 1 Al": 4, "O to 2 Al and 1 Zr": 3, "O to 1 Al and 1 Zr": 1}, "bonds_to_the_slab_Å": {"O–Al": "1.80 to 1.99", "O–Zr": "2.21 to 2.69"}, "to_the_nearest_other_copy_Å": "2.60 to 2.88", "mean_bader_charge_e": -0.91, "work_function_eV": 2.67, "largest_move_of_a_slab_atom_Å": 1.5, "the_last_copy_is_bonded": "O to 2 Al", "the_last_copy's_wavenumbers_cm-1": "170 340 427 766 906 3308", "structure_Å": "O 6.50 8.63 0.58; H 6.14 9.15 1.32; O 1.35 6.69 0.49; H 1.92 6.45 1.27; O 0.35 11.46 0.78; H 0.84 10.91 1.43; O 11.22 7.55 1.89; H 10.94 7.01 2.65; O 1.58 4.02 2.14; H 1.97 4.79 2.58; O 2.08 1.71 1.05; H 2.68 1.07 0.57; O 9.99 10.07 1.36; H 10.38 10.26 2.24; O 6.18 5.88 1.29; H 6.60 5.01 1.63; O 8.45 7.63 2.12; H 8.02 8.16 2.82; O 11.31 4.83 1.27; H 12.15 4.39 1.64; O 4.38 3.65 0.99; H 4.98 3.26 1.68; O 7.40 0.76 1.35; H 8.21 0.21 1.41; O 11.50 1.73 2.11; H 11.94 2.33 2.74; O 7.01 3.50 2.03; H 7.38 3.32 2.91; O 9.46 2.66 0.63; H 10.09 2.29 1.35; O 3.54 6.34 2.01; H 3.93 6.29 2.90; O 4.96 11.08 1.17; H 4.59 11.46 1.99; O 2.97 8.99 1.17; H 3.45 8.25 1.64"}}, {"copies": 21, "per_nm²": 14.3, "mean_of_all_copies_eV": {"rev-vdW-DF2": -1.47, "r²SCAN+rVV10": -1.57, "optB88-vdW": -1.59, "RPBE": -1.01}, "in_rev-vdW-DF2": {"copies_by_their_bonds": {"O to 2 Al": 9, "O to 2 Al and 1 Zr": 6, "O to 1 Al and 1 Zr": 3, "O to 1 Al": 3}, "bonds_to_the_slab_Å": {"O–Al": "1.83 to 2.15", "O–Zr": "2.34 to 2.56"}, "to_the_nearest_other_copy_Å": "2.61 to 2.80", "mean_bader_charge_e": -0.89, "work_function_eV": 2.61, "largest_move_of_a_slab_atom_Å": 1.19, "the_last_copy_is_bonded": "O to 2 Al and 1 Zr", "the_last_copy's_wavenumbers_cm-1": "239 375 421 579 951 3501", "structure_Å": "O 6.25 5.46 1.59; H 6.82 4.72 2.00; O 2.27 1.42 1.59; H 2.84 0.68 2.00; O 10.22 9.50 1.59; H 10.79 8.76 2.00; O 3.58 5.69 0.78; H 3.82 6.61 0.98; O 11.74 1.64 0.78; H 11.98 2.57 0.98; O 7.56 9.73 0.78; H 7.80 10.65 0.97; O 11.37 4.60 1.25; H 11.06 4.60 2.18; O 7.39 0.56 1.25; H 7.09 0.56 2.18; O 3.21 8.64 1.25; H 2.91 8.64 2.18; O 11.28 7.21 2.26; H 10.47 6.96 2.73; O 7.31 3.17 2.26; H 6.50 2.92 2.74; O 3.13 11.25 2.26; H 2.32 11.00 2.73; O -0.02 11.47 1.96; H -0.55 11.88 2.67; O 8.13 7.43 1.95; H 7.60 7.84 2.67; O 4.16 3.39 1.96; H 3.63 3.80 2.67; O 1.77 3.68 0.10; H 1.22 4.03 0.84; O 9.93 -0.36 0.10; H 9.38 -0.01 0.84; O 5.74 7.72 0.10; H 5.20 8.07 0.84; O 5.12 10.74 0.48; H 5.62 10.40 1.25; O 1.15 6.69 0.48; H 1.65 6.36 1.25; O 9.30 2.65 0.48; H 9.80 2.32 1.25"}}, {"copies": 24, "per_nm²": 16.3, "mean_of_all_copies_eV": {"rev-vdW-DF2": -1.45, "r²SCAN+rVV10": -1.56, "optB88-vdW": -1.57, "RPBE": -0.97}, "in_rev-vdW-DF2": {"copies_by_their_bonds": {"O to 2 Al": 10, "O to 2 Al and 1 Zr": 5, "O to 1 Al": 5, "O to 1 Al and 1 Zr": 4}, "bonds_to_the_slab_Å": {"O–Al": "1.83 to 2.08", "O–Zr": "2.25 to 2.72"}, "to_the_nearest_other_copy_Å": "2.54 to 2.74", "mean_bader_charge_e": -0.88, "work_function_eV": 3.11, "largest_move_of_a_slab_atom_Å": 1.72, "the_last_copy_is_bonded": "O to 1 Al", "the_last_copy's_wavenumbers_cm-1": "236 281 489 707 931 3468", "structure_Å": "O 6.49 5.94 1.54; H 7.16 5.40 2.05; O 10.52 10.08 1.42; H 11.22 9.54 1.90; O 2.71 1.71 1.68; H 3.53 1.42 2.18; O 0.39 12.00 2.06; H 0.04 12.69 2.66; O 4.50 4.03 1.86; H 5.29 3.57 2.25; O 8.58 8.19 1.88; H 9.40 7.75 2.25; O 7.60 0.58 1.12; H 7.56 0.64 2.10; O 11.38 4.71 1.27; H 11.38 4.81 2.24; O 3.36 8.58 1.19; H 3.30 8.82 2.14; O 9.30 2.88 0.50; H 9.83 2.28 1.07; O 1.19 6.84 0.54; H 1.65 6.32 1.23; O 5.37 10.83 0.39; H 5.81 10.29 1.10; O 2.23 4.34 0.57; H 1.34 4.09 0.86; O 6.31 8.48 0.67; H 5.43 8.20 0.98; O 10.48 0.60 0.71; H 9.58 0.30 0.92; O 0.79 8.98 2.24; H 1.06 9.82 2.65; O 5.12 0.77 2.21; H 5.67 1.43 2.69; O 8.83 4.93 2.29; H 9.29 5.60 2.83; O 12.12 2.66 -0.18; H 11.77 3.18 0.58; O 4.21 6.37 0.04; H 3.87 6.96 0.77; O 8.22 10.47 -0.02; H 7.90 11.07 0.70; O 3.09 11.10 1.79; H 3.80 11.56 2.30; O 7.00 2.92 2.22; H 7.66 3.48 2.67; O 11.01 7.10 2.24; H 11.68 7.70 2.65"}}, {"copies": 27, "per_nm²": 18.4, "mean_of_all_copies_eV": {"rev-vdW-DF2": -1.28, "r²SCAN+rVV10": -1.39, "optB88-vdW": -1.4, "RPBE": -0.77}, "in_rev-vdW-DF2": {"copies_by_their_bonds": {"O to 2 Al": 11, "O to 2 Al and 1 Zr": 10, "O to 1 Al": 6}, "bonds_to_the_slab_Å": {"O–Al": "1.79 to 2.04", "O–Zr": "2.25 to 2.47"}, "to_the_nearest_other_copy_Å": "2.33 to 2.74", "work_function_eV": 2.44, "largest_move_of_a_slab_atom_Å": 1.47, "the_last_copy_is_bonded": "O to 2 Al and 1 Zr", "the_last_copy's_wavenumbers_cm-1": "310 376 581 1139 1296 2417", "structure_Å": "O 0.50 9.18 -0.10; H 0.28 9.47 0.81; O 8.13 7.28 0.51; H 8.40 6.67 1.23; O 10.03 10.18 1.81; H 10.83 9.89 2.30; O 8.83 4.87 -0.12; H 8.37 4.97 0.74; O 1.65 6.52 0.49; H 2.38 6.42 1.24; O 7.63 8.77 2.23; H 7.35 9.49 2.82; O 10.96 4.25 1.53; H 11.42 3.43 1.97; O 2.28 8.79 1.64; H 2.44 8.04 2.24; O 0.04 11.77 1.76; H 0.11 11.96 2.72; O 1.45 4.49 2.08; H 0.99 3.79 2.59; O 9.72 0.67 2.46; H 9.59 0.12 3.25; O 5.34 10.57 0.40; H 5.86 10.56 1.24; O 6.16 6.18 1.85; H 5.83 6.23 2.77; O 1.90 12.22 -0.10; H 2.39 11.81 0.71; O 3.56 6.36 2.17; H 3.24 5.74 2.85; O 6.20 4.27 0.06; H 6.72 3.81 0.77; O 8.48 2.78 1.22; H 8.81 2.15 1.91; O 3.26 11.24 1.88; H 2.56 11.01 2.50; O 4.93 8.65 2.08; H 4.40 7.87 2.40; O 7.06 -0.19 1.62; H 7.77 0.36 2.00; O 12.17 2.18 2.40; H 11.36 1.76 2.75; O 2.37 1.98 1.49; H 2.22 2.01 2.46; O 4.27 3.86 1.94; H 4.85 3.09 1.99; O 4.54 1.05 0.11; H 3.98 1.14 0.92; O 11.52 6.77 1.76; H 10.83 6.36 2.31; O 10.37 8.15 0.07; H 10.92 7.56 0.80; O 8.14 10.28 0.08; H 7.72 10.91 0.79"}}, {"copies": 28, "per_nm²": 19.0, "mean_of_all_copies_eV": {"rev-vdW-DF2": -1.27, "r²SCAN+rVV10": -1.37, "optB88-vdW": -1.38, "RPBE": -0.75}, "in_rev-vdW-DF2": {"copies_by_their_bonds": {"O to 2 Al and 1 Zr": 11, "O to 2 Al": 11, "O to 1 Al": 6}, "bonds_to_the_slab_Å": {"O–Al": "1.79 to 2.15", "O–Zr": "2.25 to 2.52"}, "to_the_nearest_other_copy_Å": "2.33 to 2.63", "mean_bader_charge_e": -0.9, "work_function_eV": 2.33, "largest_move_of_a_slab_atom_Å": 1.49, "the_last_copy_is_bonded": "O to 2 Al and 1 Zr", "the_last_copy's_wavenumbers_cm-1": "258 296 558 795 1045 3294", "structure_Å": "O 0.53 9.16 -0.09; H 0.30 9.39 0.84; O 8.13 7.27 0.45; H 8.37 6.50 1.01; O 10.18 10.01 1.86; H 10.82 9.72 2.53; O 8.70 4.76 -0.01; H 8.28 4.58 0.87; O 1.68 6.56 0.49; H 2.42 6.46 1.24; O 7.73 8.64 2.30; H 7.50 9.26 3.01; O 10.98 4.36 1.48; H 11.37 3.50 1.88; O 2.35 8.82 1.63; H 2.49 8.05 2.22; O 0.21 11.73 1.89; H 0.13 11.92 2.85; O 1.49 4.48 2.08; H 1.00 3.75 2.53; O 10.02 0.59 2.37; H 9.10 0.35 2.60; O 5.45 10.58 0.51; H 6.01 10.65 1.32; O 6.15 6.16 1.82; H 5.85 6.18 2.74; O 1.90 12.19 -0.07; H 2.44 11.79 0.70; O 3.55 6.40 2.18; H 3.24 5.75 2.83; O 6.08 4.42 -0.10; H 6.52 3.95 0.69; O 9.59 2.31 0.50; H 9.85 1.81 1.35; O 3.36 11.25 1.91; H 2.61 11.06 2.50; O 5.00 8.65 2.15; H 4.46 7.87 2.47; O 7.25 0.35 1.22; H 6.78 0.76 1.98; O 12.19 2.23 2.35; H 11.45 1.78 2.80; O 7.17 2.91 1.60; H 7.74 3.10 2.37; O 2.44 1.97 1.51; H 2.39 2.02 2.48; O 4.31 3.90 1.88; H 5.03 3.24 1.94; O 4.55 0.99 0.03; H 4.07 1.04 0.89; O 11.64 6.85 1.88; H 10.94 6.46 2.43; O 10.42 8.06 0.07; H 11.00 7.55 0.81; O 8.23 10.16 0.13; H 7.91 10.84 0.77"}}], "denser_layers": "With 29 copies PET-MAD's relaxations left no such layer: two copies came within bonding distance (25 starts); one of the slab's atoms left its site (7 starts). DFT didn't try that count. So the last row is where the search ended, and a real layer may saturate before or after it.", "unevenness": "In rev-vdW-DF2 these counts lie above patches of a thinner and a denser layer: 6 (0.25 eV a cell), 12 (0.31 eV a cell), 27 (0.76 eV a cell). Either the copies gather into islands, or the denser layer rebuilds the face, or the cell or the search missed a lower arrangement.", "lower_structures": ["In rev-vdW-DF2, with 27 in the cell, a start in which two copies came within bonding distance ended 4.72 eV a cell lower, so that layer is at best metastable.", "In rev-vdW-DF2, with 28 in the cell, a start in which two copies came within bonding distance ended 1.67 eV a cell lower, so that layer is at best metastable."], "whether_the_methods_agree_on_further_copies": {"margin_eV": 0.05, "on_each_member's_sign": {"agree": 3, "disagree": 0}, "on_each_pair's_order": {"agree": 2, "disagree": 0, "too_close_to_tell": 1}}, "doubts": ["Some of these results are doubtful; see the notes after them."], "notes_on_the_results": {"doubts": ["With 12, 15, 18, 21, 24, 27, 28 in the cell, atoms of the slab move by up to 1.7 Å, which the listed structures don't show. So those energies include a lifting of atoms or a rebuilding of the face, which wasn't searched for itself. They can lie several eV a cell above the lowest, so no further copy's energy is listed between such a row and the next."]}, "run_times": ["a search for a fragment's layers with the learned potential PET-MAD (144 atoms): 10,506 s on 16 vCPUs (Intel Xeon).", "anneals by molecular dynamics, and relaxations with a learned potential, and not DFT, 10 runs (86 to 140 atoms): 39 to 89 s each on one shared H100.", "relaxations with a learned potential, and not DFT, 10 runs (86 to 140 atoms): 1 to 4 s each on one shared H100.", "rev-vdW-DF2 relaxation of a slab in our DFT code, 44 runs (84 to 140 atoms): 30 to 547 s each on 16 vCPUs (AMD EPYC, Intel Xeon).", "rev-vdW-DF2 single point on a slab in our DFT code, with a search for lower electronic states, 12 runs (84 to 140 atoms): 63 to 753 s each on 16 vCPUs (AMD EPYC, Intel Xeon).", "r²SCAN+rVV10 single point on a slab in our DFT code, with a search for lower electronic states, 11 runs (84 to 140 atoms): 99 to 311 s each on 16 vCPUs (AMD EPYC, Intel Xeon).", "optB88-vdW single point on a slab in our DFT code, with a search for lower electronic states, 11 runs (84 to 140 atoms): 39 to 172 s each on 16 vCPUs (AMD EPYC, Intel Xeon).", "RPBE single point on a slab in our DFT code, with a search for lower electronic states, 11 runs (84 to 140 atoms): 29 to 125 s each on 16 vCPUs (AMD EPYC, Intel Xeon).", "rev-vdW-DF2 force constants of an adsorbate by finite differences in our DFT code, 10 runs (86 to 140 atoms): 117 to 474 s each on 16 vCPUs (AMD EPYC, Intel Xeon)."]}